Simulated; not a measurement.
{"formula": "AuZnSn2", "space_group": "R3m", "property": "plasma frequency and Fermi velocity", "method": {"name": "r²SCAN", "program": "The DFT code and BoltzTraP2 26.3.1", "known_error": "In our tests on 28 metals, its plasma frequencies missed the measured ones by 13% in the median and were mostly too high, most of all in the magnets Fe and FeSn, at 1.7 and 2.6 times the measured."}, "notes": ["BoltzTraP2 interpolated the bands from 1651 irreducible k-points. The sums over the Fermi surface are at 300 K, without spin–orbit coupling. The plasma frequency is Drude's, unscreened. All electrons are taken to have one mean free path λ, which isn't calculated. Correlations that make electrons heavier are left out.", "The remaining notes are on the crystal's structure and ground state.", "r²SCAN puts grey tin, the reference for Sn, about 0.1 eV per atom too far below white tin, the metal (against the real difference in Mehl et al., arXiv:2010.07168). So a metal's formation energy can be about 0.1 eV too high for each Sn atom, as our fit to measured intermetallics also finds, with a wide scatter. That changes its energy above the hull only where elemental Sn is a competing phase."], "values": {"plasma_frequency_eV": 8.06, "rms_fermi_velocity_1e5_m_per_s": 12.0, "resistivity_times_mean_free_path_1e-16_ohm_m2": 9.32, "lowest_plasma_frequency_eV": 8.02, "highest_plasma_frequency_eV": 8.07, "resistivity_times_mean_free_path_along_best_axis_1e-16_ohm_m2": 9.27, "resistivity_times_mean_free_path_along_worst_axis_1e-16_ohm_m2": 9.44}, "structure": {"cell": {"a": 4.23, "c": 17.775}, "sites": [["Au", "3a", 0, 0, 0], ["Zn", "3a", 0, 0, 0.2849], ["Sn", "3a", 0, 0, 0.5408], ["Sn", "3a", 0, 0, 0.7474]], "relaxed_in": "r²SCAN", "starting_structure": "a calculated one from the Alexandria database"}, "ground_state": {"method": "r²SCAN", "program": "dft", "energy_above_hull_meV_per_atom": 144, "magnetic_order": "none"}, "notes_on_the_results": {"notes": ["The plasma frequency is 8.07 eV in the ab plane and 8.02 along c, with a root mean square of 8.06. On their own k-mesh, these sums have 0.40 states per eV and atom at the Fermi level.", "The resistivity times λ is 9.27 × 10⁻¹⁶ Ω m² in the ab plane and 9.44 along c, with a harmonic mean of 9.32.", "The remaining notes are on the crystal's structure and ground state.", "The crystal's relaxation began in space group Cm with 4 atoms in the primitive cell, and ended within 0.03 Å of the higher symmetry of space group R3m."]}, "run_times": {"this_property": ["r²SCAN single point with band energies, 3 runs (4 atoms, 486 k-points): from 15 s (bands at 320 k-points) to 66 s (bands at 213 k-points) on 4 vCPUs, summing to 1.7 min.", "r²SCAN single point with band energies, 2 runs (4 atoms, 486 k-points): 14 s (bands at 1,651 k-points) and 21 s (bands at 617 k-points) on 16 vCPUs.", "BoltzTraP2, band interpolation and Boltzmann transport, 3 runs (4 atoms, 4 bands): from 12 s (617 irreducible k-points) to 24 s (1,651 irreducible k-points) on 4 vCPUs (AMD EPYC), summing to 51 s.", "Together these used 19 vCPU-minutes."]}}